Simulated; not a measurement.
{"formula": "Cu8O7", "space_group": "Cm", "property": "dielectric response", "method": {"name": "PBEsol+U (U = 7 eV on Cu) perturbation theory, at 0 K", "program": "dft", "known_error": "In our tests of PBEsol on magnetic insulators, nearly all with a U, the electronic permittivity was typically 17% above the measured one (17 crystals, whose mean errors ran from 5 to 40%), and the static one typically 15% off, mostly too high, and at worst by about 43% (19, many measured at room temperature)."}, "notes": ["HSE06, or a U, can also open a gap in a crystal that is really a metal, and an insulator's response then doesn't apply to it.", "The remaining notes are on the crystal's structure and ground state.", "r²SCAN binds monovalent Cu in oxides too weakly against divalent Cu and the metal, by about 0.1 eV for each Cu atom in our test against measurement. So it makes Cu₂O unstable against CuO and Cu, though the real one is stable.", "Without a U, r²SCAN can turn an insulating oxide or halide with moments into a metal.", "r²SCAN can give a metal moments that are too large, or that the real one lacks, and can choose the wrong order."], "caution": "Some of these results are doubtful; see the notes after them.", "structure": {"cell": {"a": 11.775, "b": 5.762, "c": 5.724, "beta": 120.57}, "sites": [["Cu", "2a", 0, 0, 0], ["Cu", "2a", 0.2394, 0, 0.4792], ["Cu", "2a", 0.4833, 0, 0.0041], ["Cu", "2a", 0.7452, 0, 0.5123], ["Cu", "4b", 0.2365, 0.2459, 0.0183], ["Cu", "4b", 0.4941, 0.25, 0.5019], ["O", "2a", 0.0627, 0, 0.369], ["O", "2a", 0.2993, 0, 0.9114], ["O", "2a", 0.4199, 0, 0.6184], ["O", "2a", 0.5601, 0, 0.3906], ["O", "2a", 0.6704, 0, 0.1207], ["O", "2a", 0.8089, 0, 0.8906], ["O", "2a", 0.932, 0, 0.6249]], "relaxed_in": "r²SCAN", "starting_structure": "a calculated one from the Materials Project"}, "values": {"static_permittivity": null, "electronic_permittivity": null, "ionic_permittivity": null, "refractive_index": null, "principal_refractive_indices": null, "birefringence": null, "reflectance_below_the_gap": null, "electronic_polarisability_Å3_per_formula_unit": null, "static_permittivity_tensor": null, "electronic_permittivity_tensor": null, "born_charges_e": null, "infrared_active_frequencies_cm-1": null, "permittivity_that_each_adds": null, "other_optical_frequencies_cm-1": null, "highest_polar_longitudinal_frequency_cm-1": null}, "ground_state": {"method": "r²SCAN", "program": "dft", "energy_above_hull_meV_per_atom": 76, "magnetic_order": "ferrimagnetic", "kind_of_order_is_decided_in_this_method": false}, "notes_on_the_results": {"notes": ["No permittivity is given. In r²SCAN the gap is under 0.3 eV, so the crystal was relaxed again in PBEsol+U, with a U of 7 eV on Cu. These results are for that crystal, and the structure that is given is the one from which it began. The new cell is 0.4% larger. In PBEsol+U the crystal has no gap, so it screens a steady field completely.", "The crystal has no gap in r²SCAN, and a separate run found one of 0.33 eV in HSE06.", "The remaining notes are on the crystal's structure and ground state.", "The magnetic order is undecided, since the lowest states are too close to rank with confidence."]}, "run_times": {"this_property": ["PBEsol+U single point, 4 runs (15 atoms, spin-polarised): from 13 s (32 k-points, light settings) to 27 s (60 k-points) on 4 vCPUs (AMD EPYC), summing to 76 s.", "PBEsol+U single point (15 atoms, 576 k-points, spin-polarised): 41 s on 16 vCPUs (AMD EPYC).", "PBEsol+U search for the lowest filling of the orbitals, 2 runs (15 atoms, 16 k-points, spin-polarised, light settings): 14 to 17 s each on 4 vCPUs (AMD EPYC).", "PBEsol+U relaxation (15 atoms, 245 k-points, spin-polarised, 7 steps): 51 s on 16 vCPUs (AMD EPYC).", "PBEsol+U single point with band energies, 3 runs (15 atoms, 576 k-points, spin-polarised): from 37 s (bands at 24 k-points) to 80 s (bands at 403 k-points) on 16 vCPUs (AMD EPYC), summing to 2.6 min.", "Together these used 74 vCPU-minutes."]}}